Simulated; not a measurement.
{"material": "amorphous SiO₂/largely crystalline HfO₂ with an oxide layer of 75% B and 25% Zr", "family": "dipole layers between amorphous silica and largely crystalline hafnia", "design": {"dopant": "B", "codopant": "Zr", "share": 25}, "added_cations_1e14_per_cm2": {"B": 5.44, "Zr": 1.81}, "method": "Learned potentials made this structure. NEP89 quenched the two films, and PET-MAD relaxed them, and then, with every mass set to 25 u, melted the middle of the stack at 5000 K, held it at 3200 K for 4.5 ps, cooled it to 1400 K in 9 ps and then to 100 K, and relaxed it. r²SCAN at 500 eV (PAW, Γ point, dipole correction) then relaxed it for up to 12 steps, towards 0.12 eV/Å. Atoms tagged 0 stayed where the potentials put them, and those tagged 2 moved as one body. The undoped stacks' and crystalline oxides' values were calculated beforehand in the DFT code, with the same PAW files. A threshold shift is the vacuum step of a blank, which is the same stack with a layer of HfO₂, less this stack's.", "check_against_measurements": "This method missed its check: for six elements, differences between mean shifts were 0.32 V off, where 0.25 was allowed and predicting no change gives 0.44. That supports a large change's direction, and not its size. The other quantities are unchecked. No measured shift was compared for B. No measured shift was compared for Zr.", "limits": "There is no silicon channel, gate metal or fixed charge, and the layer was put at the interface by hand. The potentials have no explicit long-range electrostatics. PET-MAD's energies favour large dipoles more than r²SCAN's do, so it probably exaggerates differences between layers. The slab's free faces can set its gap. The melt's height is fixed by an assumed volume for each oxide, which the added thickness mostly repeats.", "note": "This is one small glass. Its step scatters from glass to glass by 0.6 to 1.2 V, depending on the layer, so only the mean of many is a prediction. A state's shares are as the DFT code divides it among the atoms, and another division would give other shares.", "zero_of_the_shifts": "The blank only adds HfO₂ to HfO₂, which should shift nothing, yet its vacuum step lies 0.26 ± 0.05 V from that of the stack with no layer, for an unknown cause. So the zero of these shifts is unsure by about that much, and those from the blank were mostly more negative than the measured ones. This layer's mean shift is negative from the blank and positive from the stack with no layer, so the calculation doesn't show which way it moves a threshold.", "threshold_shift_of_all_cells_V": {"mean": -0.006, "standard_error": 0.083, "cells": 126, "mean_from_the_stack_with_no_layer": 0.252}, "r2SCAN": {"vacuum_step_hafnia_less_silica_eV": -0.337, "slab_gap_eV": 4.063, "highest_filled_state_shares": {"Si": 0.0, "O": 0.95, "Hf": 0.05, "B": 0.0, "Zr": 0.0}, "lowest_empty_state_shares": {"Si": 0.01, "O": 0.36, "Hf": 0.22, "B": 0.05, "Zr": 0.37}, "threshold_shift_V": -1.755, "largest_force_left_eV_per_angstrom": 0.086, "dopants": {"B": {"effective_coordination_number": 3.14, "oxygen_bond_angstrom": 1.392, "share_of_its_oxygens_on_Si": 0.29, "share_of_its_oxygens_on_Hf": 0.59}, "Zr": {"effective_coordination_number": 4.4, "oxygen_bond_angstrom": 2.028, "share_of_its_oxygens_on_Si": 0.0, "share_of_its_oxygens_on_Hf": 0.8}}, "Si_O_Si_bridges": 45, "oxygens_on_one_Si": 6, "O_O_bonds": 0}, "structure_from_the_learned_potentials": {"cell_angstrom": [10.5, 10.5, 29.0], "elements": "Si O Si Si Si O O O O Si O O Si O O O O O Si O O Si O O Si Si O Si O Si O O O O Si O O Si O Si O O O Si Si O Si Si Si O Si O O O Si O O O O O O O O Si O O O O O Si O O O Hf Hf Hf Hf Hf Hf O Hf O Hf O O O O O Hf Hf O O O O Hf O O O Hf O O O O O Hf O O O O Hf Hf Hf Hf O O O O O O O O Hf O Hf O O O Hf O O O O Hf O O O O Hf O Hf O O Hf O O O B O B Zr O B Zr O B O O O O O O B B O O", "tags": "111101100011101111100011001001100010010001111001001111000110010000110111121221211111212122211222211112121211212212112211112112211122112222221222111111111111111111111", "positions_angstrom": [[8.662, 8.645, 12.141], [9.095, 10.199, 12.297], [5.979, 7.579, 11.756], [2.321, 7.37, 9.691], [8.864, 7.868, 6.532], [10.284, 2.026, 11.993], [1.696, 6.194, 10.626], [5.533, 2.681, 6.869], [7.373, 4.471, 6.229], [2.384, 2.802, 9.084], [6.075, 9.794, 14.857], [9.289, 3.914, 10.518], [5.037, 4.854, 11.902], [10.433, 10.126, 8.76], [4.448, 10.106, 10.69], [8.77, 1.122, 10.01], [8.864, 8.218, 10.582], [3.29, 1.75, 9.892], [7.839, 7.451, 9.564], [9.747, 3.645, 5.58], [7.304, 3.575, 8.673], [9.928, 2.061, 5.96], [6.036, 6.059, 12.331], [9.451, 7.703, 13.172], [4.35, 5.27, 8.989], [6.373, 3.944, 7.379], [2.395, 8.636, 10.712], [0.784, 9.171, 7.748], [3.167, 4.187, 8.87], [1.956, 5.62, 12.131], [0.886, 4.398, 12.248], [6.188, 0.344, 5.85], [8.029, 0.079, 7.696], [1.421, 7.861, 8.433], [0.158, 3.394, 11.206], [2.064, 2.247, 7.621], [4.922, 0.519, 8.203], [6.104, 2.002, 12.13], [10.311, 8.581, 6.611], [8.949, 4.845, 6.362], [3.718, 6.763, 9.068], [1.731, 6.747, 13.266], [7.082, 8.47, 12.543], [8.535, 4.499, 9.228], [4.646, 0.894, 9.768], [1.906, 10.106, 7.064], [2.13, 1.106, 6.488], [8.965, 1.167, 11.62], [5.07, 1.144, 6.703], [5.334, 5.141, 7.72], [3.533, 9.246, 11.686], [4.489, 8.03, 12.148], [5.805, 1.707, 10.562], [7.944, 5.875, 9.778], [7.746, 10.481, 6.09], [3.649, 1.097, 5.904], [9.071, 6.394, 5.856], [5.167, 4.834, 10.299], [5.572, 3.473, 12.534], [9.815, 1.931, 7.589], [0.899, 1.515, 5.489], [3.006, 9.992, 13.028], [9.45, 4.824, 7.919], [9.256, 0.728, 8.528], [8.181, 7.773, 8.017], [7.981, 8.925, 5.65], [3.48, 5.075, 12.31], [7.704, 1.895, 12.325], [8.751, 1.072, 5.373], [1.305, 7.495, 14.639], [6.342, 7.766, 10.163], [1.079, 3.048, 9.947], [1.798, 6.223, 19.893], [7.082, 9.092, 23.198], [7.973, 0.178, 15.78], [8.832, 6.508, 22.099], [5.33, 1.257, 22.097], [3.799, 5.328, 19.453], [5.33, 6.506, 22.1], [10.343, 6.924, 15.183], [7.056, 7.517, 19.386], [1.408, 2.98, 16.449], [9.126, 2.318, 18.143], [1.888, 9.017, 19.668], [1.829, 10.387, 23.568], [8.797, 6.326, 19.888], [0.085, 5.1, 21.62], [3.017, 3.638, 18.947], [0.081, 9.095, 23.199], [1.83, 6.507, 22.104], [0.078, 10.349, 21.615], [2.129, 1.038, 20.017], [9.071, 1.684, 16.241], [3.579, 10.344, 21.613], [0.081, 3.843, 23.201], [7.082, 2.37, 21.809], [1.828, 2.693, 23.624], [9.296, 4.302, 17.587], [1.767, 7.726, 18.072], [3.226, 9.196, 17.463], [0.23, 3.258, 19.255], [8.832, 7.944, 23.626], [3.831, 3.428, 15.873], [5.33, 10.385, 23.57], [6.937, 0.202, 19.409], [0.082, 7.625, 21.809], [9.175, 4.492, 14.759], [2.09, 4.794, 15.257], [8.829, 10.386, 23.574], [3.674, 10.145, 19.491], [8.832, 1.257, 22.098], [3.581, 9.093, 23.197], [10.336, 9.855, 19.452], [1.831, 7.947, 23.627], [5.181, 1.052, 19.954], [8.557, 8.722, 15.192], [7.083, 10.343, 21.613], [3.58, 7.619, 21.812], [5.582, 9.082, 19.432], [0.168, 0.866, 18.17], [5.033, 6.782, 15.142], [1.822, 2.193, 18.463], [0.08, 2.377, 21.806], [0.082, 4.777, 16.105], [8.766, 1.135, 19.88], [7.082, 7.62, 21.81], [8.828, 5.135, 23.57], [3.81, 5.744, 16.196], [8.367, 9.082, 19.651], [6.857, 7.309, 17.454], [5.331, 2.693, 23.623], [3.577, 5.092, 21.617], [10.433, 5.239, 19.397], [5.461, 6.365, 20.019], [7.078, 5.094, 21.615], [3.58, 2.37, 21.81], [5.329, 5.134, 23.573], [3.579, 3.842, 23.2], [8.832, 2.694, 23.626], [1.828, 1.259, 22.095], [2.298, 7.24, 15.885], [5.331, 7.944, 23.624], [7.081, 3.841, 23.198], [1.831, 5.136, 23.58], [3.038, 10.495, 15.376], [6.912, 4.458, 15.524], [2.468, 9.853, 14.287], [3.345, 0.946, 17.601], [2.482, 3.572, 15.806], [5.918, 3.227, 16.707], [7.289, 10.196, 17.452], [7.991, 5.088, 14.995], [6.578, 7.869, 15.647], [0.74, 5.907, 17.647], [9.124, 7.502, 14.551], [3.521, 6.615, 17.963], [7.039, 2.329, 18.108], [5.066, 4.743, 17.651], [5.438, 0.902, 13.148], [7.955, 6.501, 14.791], [10.499, 8.565, 17.976], [5.818, 0.579, 14.419], [3.16, 10.358, 16.753], [6.327, 1.526, 15.3], [1.323, 9.106, 14.431]]}, "structure_after_r2SCAN": {"cell_angstrom": [10.5, 10.5, 29.0], "elements": "Si O Si Si Si O O O O Si O O Si O O O O O Si O O Si O O Si Si O Si O Si O O O O Si O O Si O Si O O O Si Si O Si Si Si O Si O O O Si O O O O O O O O Si O O O O O Si O O O Hf Hf Hf Hf Hf Hf O Hf O Hf O O O O O Hf Hf O O O O Hf O O O Hf O O O O O Hf O O O O Hf Hf Hf Hf O O O O O O O O Hf O Hf O O O Hf O O O O Hf O O O O Hf O Hf O O Hf O O O B O B Zr O B Zr O B O O O O O O B B O O", "tags": "111101100011101111100011001001100010010001111001001111000110010000110111121221211111212122211222211112121211212212112211112112211122112222221222111111111111111111111", "positions_angstrom": [[8.718, 8.637, 12.078], [9.089, 10.206, 12.299], [6.004, 7.57, 11.743], [2.319, 7.356, 9.67], [8.864, 7.868, 6.532], [10.297, 2.023, 11.991], [1.672, 6.166, 10.556], [5.533, 2.681, 6.869], [7.373, 4.471, 6.229], [2.384, 2.802, 9.084], [6.166, 9.736, 14.713], [9.291, 3.907, 10.514], [5.061, 4.837, 11.856], [10.433, 10.126, 8.76], [4.492, 10.078, 10.612], [8.775, 1.125, 10.006], [8.874, 8.278, 10.503], [3.292, 1.75, 9.893], [7.838, 7.457, 9.554], [9.747, 3.645, 5.58], [7.304, 3.575, 8.673], [9.928, 2.061, 5.96], [6.042, 6.045, 12.292], [9.593, 7.656, 12.99], [4.35, 5.27, 8.989], [6.373, 3.944, 7.379], [2.424, 8.618, 10.674], [0.784, 9.171, 7.748], [3.167, 4.187, 8.87], [1.979, 5.61, 12.056], [0.907, 4.398, 12.216], [6.188, 0.344, 5.85], [8.029, 0.079, 7.696], [1.421, 7.861, 8.433], [0.161, 3.388, 11.198], [2.064, 2.247, 7.621], [4.922, 0.519, 8.203], [6.118, 2.0, 12.089], [10.311, 8.581, 6.611], [8.949, 4.845, 6.362], [3.718, 6.763, 9.068], [1.827, 6.798, 13.122], [7.154, 8.412, 12.513], [8.535, 4.502, 9.23], [4.655, 0.906, 9.755], [1.906, 10.106, 7.064], [2.13, 1.106, 6.488], [8.977, 1.173, 11.614], [5.07, 1.144, 6.703], [5.334, 5.141, 7.72], [3.57, 9.247, 11.617], [4.528, 8.061, 12.14], [5.82, 1.728, 10.518], [7.969, 5.885, 9.79], [7.746, 10.481, 6.09], [3.649, 1.097, 5.904], [9.071, 6.394, 5.856], [5.211, 4.815, 10.258], [5.579, 3.461, 12.505], [9.815, 1.931, 7.589], [0.899, 1.515, 5.489], [2.983, 10.062, 12.871], [9.45, 4.824, 7.919], [9.256, 0.728, 8.528], [8.181, 7.773, 8.017], [7.981, 8.925, 5.65], [3.494, 5.043, 12.203], [7.717, 1.911, 12.3], [8.751, 1.072, 5.373], [1.437, 7.507, 14.52], [6.342, 7.762, 10.146], [1.067, 3.029, 9.93], [2.07, 6.138, 19.638], [7.371, 8.984, 22.93], [8.174, 0.146, 15.498], [9.121, 6.399, 21.831], [5.619, 1.148, 21.829], [4.075, 5.252, 19.197], [5.619, 6.397, 21.832], [10.491, 6.903, 15.034], [7.358, 7.406, 19.163], [1.641, 2.927, 16.185], [9.39, 2.23, 17.863], [2.161, 8.936, 19.428], [2.118, 10.278, 23.3], [9.091, 6.228, 19.628], [0.374, 4.991, 21.352], [3.23, 3.59, 18.687], [0.37, 8.986, 22.931], [2.119, 6.398, 21.836], [0.367, 10.24, 21.347], [2.394, 0.956, 19.744], [9.314, 1.604, 15.954], [3.868, 10.235, 21.345], [0.37, 3.734, 22.933], [7.371, 2.261, 21.541], [2.118, 2.584, 23.356], [9.548, 4.216, 17.326], [2.024, 7.649, 17.858], [3.486, 9.145, 17.22], [0.48, 3.154, 18.99], [9.121, 7.835, 23.358], [4.053, 3.389, 15.618], [5.619, 10.276, 23.302], [7.224, 0.093, 19.152], [0.371, 7.516, 21.541], [9.388, 4.474, 14.516], [2.306, 4.745, 14.978], [9.118, 10.277, 23.306], [3.967, 10.061, 19.247], [9.121, 1.148, 21.83], [3.87, 8.984, 22.929], [10.618, 9.796, 19.18], [2.12, 7.838, 23.359], [5.469, 0.959, 19.683], [8.714, 8.685, 14.974], [7.372, 10.234, 21.345], [3.869, 7.51, 21.544], [5.871, 8.988, 19.168], [0.445, 0.791, 17.871], [5.25, 6.727, 14.966], [2.085, 2.116, 18.196], [0.369, 2.268, 21.538], [0.309, 4.732, 15.862], [9.056, 1.034, 19.598], [7.371, 7.511, 21.542], [9.117, 5.026, 23.302], [4.02, 5.677, 15.972], [8.657, 8.992, 19.378], [7.15, 7.162, 17.242], [5.62, 2.584, 23.355], [3.866, 4.983, 21.349], [10.72, 5.131, 19.153], [5.746, 6.27, 19.757], [7.367, 4.985, 21.347], [3.869, 2.261, 21.542], [5.618, 5.025, 23.305], [3.868, 3.732, 22.932], [9.121, 2.585, 23.358], [2.117, 1.15, 21.827], [2.502, 7.197, 15.68], [5.62, 7.835, 23.356], [7.37, 3.732, 22.93], [2.12, 5.027, 23.312], [3.189, 10.497, 15.192], [7.123, 4.384, 15.261], [2.535, 9.885, 14.155], [3.654, 0.901, 17.377], [2.704, 3.53, 15.539], [6.163, 3.169, 16.486], [7.545, 10.11, 17.175], [8.194, 5.048, 14.766], [6.77, 7.835, 15.504], [1.001, 5.826, 17.405], [9.274, 7.448, 14.374], [3.789, 6.565, 17.726], [7.311, 2.273, 17.853], [5.286, 4.665, 17.421], [5.453, 0.859, 13.05], [8.129, 6.461, 14.596], [10.775, 8.508, 17.707], [5.908, 0.512, 14.294], [3.407, 10.321, 16.546], [6.484, 1.47, 15.121], [1.414, 9.118, 14.355]]}, "run_times": ["melt and quench of 2 cells with the learned potential PET-MAD, 64 runs (165 atoms): 2,003 to 8,393 s each on 4 vCPUs (AMD EPYC, Intel Xeon).", "r²SCAN relaxation, 128 runs (165 atoms): 113 to 844 s each on 16 vCPUs (AMD EPYC, Intel Xeon).", "HSE06 single point, 4 runs (165 atoms): 447 to 680 s each on 16 vCPUs (AMD EPYC, Intel Xeon)."]}